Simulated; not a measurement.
{"pair": "Rb–Pd", "atomic_numbers": [37, 46], "series": ["Short-range repulsion between Rb and another atom", "Short-range repulsion between Pd and another atom"], "about": "The energy of two neutral atoms as they're pushed together, over that of the separate atoms in the same method. It sets how an ion scatters and slows in plasma etching, sputtering and implantation. Each value is that of the lowest electronic state found with the nuclei at rest. A real collision can be too fast to stay in that state, and can eject electrons, and in a solid the neighbours change the last few eV.", "method": "All-electron calculations in PySCF, spin-unrestricted, with scalar relativity (spin-free X2C), Gaussian nuclei, density fitting and no spin–orbit coupling. The basis is Dyall's uncontracted all-electron triple-zeta one, to which we added even-tempered diffuse functions, and d and f functions in its gaps. It has no counterpoise correction. Of the functionals, r²SCAN is the main one, and only ωB97M-V has a term for dispersion.", "search": "At each distance r²SCAN searched the spins and the numbers of filled σ, π, δ and φ orbitals, in the like double-zeta basis, with real orbitals and the symmetry C2v. It moved one electron at a time, tried the neighbouring distances' configurations and orbitals, and tried opposite spins on the two atoms. The other methods ranked up to twelve of its configurations within 2 eV of its lowest, in that basis. Its own lowest few and each of theirs were then run in the triple-zeta basis, where each method gives its lowest. They all start from r²SCAN's orbitals, so they can miss a state that it puts higher or lacks, as where Hartree–Fock would part the two spins further, or slide into another of the same symmetry. No solution's stability was tested, so one may be a saddle point, and too high. For each free atom, up to eight within 2 eV were run in every method. A d-block atom was also run from every high-spin filling of its s and d orbitals, and of their hybrids. Under about 100 eV, Hartree–Fock then made a like search of its own for the pair, and gives the lower of its two results. MP2 and CCSD(T) weren't run on that search's states.", "correlated_methods": "CCSD(T) is unrestricted MP2 in the triple-zeta basis, plus the difference between CCSD(T) and MP2 in the double-zeta one, without its highest empty orbitals. For the pair it's the lowest over the configurations that are lowest in r²SCAN, ωB97M-V or MP2. A run with an amplitude over 0.6 has broken down, and isn't counted, for the pair or for an atom. CCSD(T) also needs the same Hartree–Fock determinant in both bases. So under 100 eV it isn't given where a jump in the difference between their MP2 correlation energies suggests otherwise, as at about 0.2% of points. MP2 and CCSD(T) correlate the outer 25 of the 83 electrons, and are given only at distances where a gap still lies between those and the rest. In MP2 tests of four heavy pairs that freeze shallow shells, that raised the repulsion by up to 4% at 20 to 110 eV, and by up to 16% at a few eV.", "formulas": "ZBL, Kr–C and Molière aren't calculations of this pair. They're the general screened Coulomb formulas that simulators of sputtering and implantation use, with the last two on Firsov's screening length, as in SDTrimSP's manual (Mutzke et al., report IPP 2019-02).", "numerical_checks": "A sample of 89 pairs was searched again, about twice as widely. Atoms with open d shells are the hardest to search, and there is one such atom in 39 of those pairs, and two in 14. Of the sample's 1845 distances, the second search was over 0.05 eV lower at 5 (at worst by 0.08 eV, for Mg–La at 2.2 Å, or 4% of its energy of 2.11 eV), and the first at 4 (at worst by 0.12 eV, for Br–Zr at 2 Å, or 7.1% of its energy of -1.67 eV). At 24 test geometries of 12 pairs, a much finer grid, exact integrals on the same density, and dropping fewer nearly dependent functions each moved r²SCAN's repulsion by at most 0.004 eV, and at most 0.7%.", "lab_check": "This sort of pair hasn't been checked against measurements, which we have only for pairs of noble gases. Pairs of noble gases missed our check against 26 curves of 14 pairs, which were fitted to the scattering of fast beams between 1954 and 1974, and mostly come from one review (Leonas, Sov. Phys. Usp. 15, 266 (1973)). At the middles of those curves, from 0.4 to 78 eV, r²SCAN's closest approach is off by a mean 5.4% (the mark was 5%, the signed mean is +3.7% and the worst 13%), CCSD(T)'s by 5.4% and the ZBL formula's by 9.7%. In its changes between pairs, of a mean 0.61 Å, r²SCAN is off by 21% (the mark was a third), with the right sign in 219 of the 222 over 0.1 Å.", "free_atoms_in_r²SCAN": {"Rb": {"spin": 1, "highest_filled_level_eV": -2.49}, "Pd": {"spin": 0, "highest_filled_level_eV": -4.03, "spin_in_other_methods": {"Hartree–Fock": 2}}}, "energies_eV": [{"distance_Å": 0.3, "r²SCAN": 10240.4, "LDA": 10214.6, "PBE0": 10234.2, "ωB97M-V": 10240.7, "Hartree–Fock": 10252.6, "ZBL": 10484.8, "Kr–C": 10028.0, "Molière": 10619.7}, {"distance_Å": 0.35, "r²SCAN": 6934.1, "LDA": 6912.6, "PBE0": 6929.4, "ωB97M-V": 6934.8, "Hartree–Fock": 6945.7, "ZBL": 7028.9, "Kr–C": 6719.1, "Molière": 7440.4}, {"distance_Å": 0.4, "r²SCAN": 4928.1, "LDA": 4911.3, "PBE0": 4925.9, "ωB97M-V": 4930.1, "Hartree–Fock": 4942.7, "ZBL": 4876.7, "Kr–C": 4648.0, "Molière": 5376.5}, {"distance_Å": 0.45, "r²SCAN": 3469.4, "LDA": 3456.9, "PBE0": 3467.3, "ωB97M-V": 3470.7, "Hartree–Fock": 3476.3, "MP2": 3473.8, "CCSD(T)": 3474.0, "ZBL": 3477.9, "Kr–C": 3299.3, "Molière": 3971.6}, {"distance_Å": 0.5, "r²SCAN": 2491.6, "LDA": 2480.7, "PBE0": 2489.8, "ωB97M-V": 2492.3, "Hartree–Fock": 2496.8, "MP2": 2493.4, "CCSD(T)": 2493.8, "ZBL": 2536.4, "Kr–C": 2392.5, "Molière": 2981.7}, {"distance_Å": 0.6, "r²SCAN": 1396.4, "LDA": 1388.4, "PBE0": 1395.7, "ωB97M-V": 1397.6, "Hartree–Fock": 1402.5, "MP2": 1398.3, "CCSD(T)": 1398.2, "ZBL": 1421.4, "Kr–C": 1324.4, "Molière": 1739.1}, {"distance_Å": 0.7, "r²SCAN": 839.9, "LDA": 833.6, "PBE0": 839.6, "ωB97M-V": 841.3, "Hartree–Fock": 845.9, "MP2": 842.0, "CCSD(T)": 842.6, "ZBL": 839.5, "Kr–C": 772.9, "Molière": 1046.9}, {"distance_Å": 0.8, "r²SCAN": 514.7, "LDA": 509.7, "PBE0": 514.6, "ωB97M-V": 516.1, "Hartree–Fock": 520.2, "MP2": 516.5, "CCSD(T)": 517.2, "ZBL": 515.6, "Kr–C": 468.9, "Molière": 644.1}, {"distance_Å": 0.9, "r²SCAN": 312.7, "LDA": 308.9, "PBE0": 312.7, "ωB97M-V": 314.1, "Hartree–Fock": 317.2, "MP2": 313.7, "CCSD(T)": 314.4, "ZBL": 326.4, "Kr–C": 292.7, "Molière": 402.7}, {"distance_Å": 1.0, "r²SCAN": 190.9, "LDA": 188.1, "PBE0": 191.1, "ωB97M-V": 192.2, "Hartree–Fock": 194.7, "MP2": 191.4, "CCSD(T)": 192.1, "ZBL": 212.0, "Kr–C": 186.7, "Molière": 255.0}, {"distance_Å": 1.1, "r²SCAN": 118.5, "LDA": 116.2, "PBE0": 118.7, "ωB97M-V": 119.7, "Hartree–Fock": 121.8, "MP2": 118.7, "CCSD(T)": 119.3, "ZBL": 140.7, "Kr–C": 121.1, "Molière": 163.1}, {"distance_Å": 1.2, "r²SCAN": 74.5, "LDA": 72.6, "PBE0": 74.78, "ωB97M-V": 75.65, "Hartree–Fock": 77.64, "MP2": 74.52, "CCSD(T)": 75.18, "ZBL": 95.21, "Kr–C": 79.46, "Molière": 105.2}, {"distance_Å": 1.3, "r²SCAN": 47.08, "LDA": 45.44, "PBE0": 47.39, "ωB97M-V": 48.18, "Hartree–Fock": 50.12, "MP2": 47.01, "CCSD(T)": 47.68, "ZBL": 65.59, "Kr–C": 52.67, "Molière": 68.31}, {"distance_Å": 1.4, "r²SCAN": 29.57, "LDA": 28.12, "PBE0": 29.91, "ωB97M-V": 30.63, "Hartree–Fock": 32.52, "MP2": 29.46, "CCSD(T)": 30.13, "ZBL": 45.92, "Kr–C": 35.18, "Molière": 44.63}, {"distance_Å": 1.5, "r²SCAN": 18.24, "LDA": 16.95, "PBE0": 18.61, "ωB97M-V": 19.27, "Hartree–Fock": 21.12, "MP2": 18.13, "CCSD(T)": 18.78, "ZBL": 32.62, "Kr–C": 23.65, "Molière": 29.31}, {"distance_Å": 1.6, "r²SCAN": 10.9, "LDA": 9.758, "PBE0": 11.31, "ωB97M-V": 11.9, "Hartree–Fock": 13.69, "MP2": 10.82, "CCSD(T)": 11.42, "ZBL": 23.49, "Kr–C": 15.98, "Molière": 19.33}, {"distance_Å": 1.8, "r²SCAN": 3.185, "LDA": 2.268, "PBE0": 3.633, "ωB97M-V": 4.136, "Hartree–Fock": 5.798, "MP2": 3.203, "CCSD(T)": 3.678, "ZBL": 12.62, "Kr–C": 7.393, "Molière": 8.506}, {"distance_Å": 2.0, "r²SCAN": 0.15, "LDA": -0.604, "PBE0": 0.603, "ωB97M-V": 1.037, "Hartree–Fock": 2.542, "MP2": 0.325, "CCSD(T)": 0.615, "ZBL": 7.054, "Kr–C": 3.465, "Molière": 3.79}, {"distance_Å": 2.2, "r²SCAN": -0.98, "LDA": -1.609, "PBE0": -0.553, "ωB97M-V": -0.178, "Hartree–Fock": 1.141, "MP2": -0.627, "CCSD(T)": -0.543, "ZBL": 4.066, "Kr–C": 1.642, "Molière": 1.705}, {"distance_Å": 2.4, "r²SCAN": -1.383, "LDA": -1.906, "PBE0": -0.992, "ωB97M-V": -0.677, "Hartree–Fock": 0.471, "MP2": -0.937, "CCSD(T)": -0.977, "ZBL": 2.399, "Kr–C": 0.784, "Molière": 0.774}], "closest_approach": {"about": "The turning point of a head-on collision with that energy in the centre-of-mass frame, by interpolating each method's energies.", "values": [{"energy_eV": 1, "distance_Å": {"r²SCAN": 1.921, "LDA": 1.866, "PBE0": 1.959, "ωB97M-V": 2.004, "Hartree–Fock": 2.231, "MP2": 1.929, "CCSD(T)": 1.961, "ZBL": 2.747, "Kr–C": 2.334, "Molière": 2.335}, "formulas'_errors_in_%_of_r²SCAN's_distance": {"ZBL": 43.0, "Kr–C": 21.5, "Molière": 21.5}, "of_the_methods_but_Hartree–Fock": {"spread_in_%_of_r²SCAN's_distance": 7.2, "against_ZBL": "all stop the atoms closer together"}}, {"energy_eV": 3, "distance_Å": {"r²SCAN": 1.808, "LDA": 1.769, "PBE0": 1.829, "ωB97M-V": 1.854, "Hartree–Fock": 1.959, "MP2": 1.809, "CCSD(T)": 1.831, "ZBL": 2.314, "Kr–C": 2.038, "Molière": 2.058}, "formulas'_errors_in_%_of_r²SCAN's_distance": {"ZBL": 28.0, "Kr–C": 12.7, "Molière": 13.8}, "of_the_methods_but_Hartree–Fock": {"spread_in_%_of_r²SCAN's_distance": 4.7, "against_ZBL": "all stop the atoms closer together"}}, {"energy_eV": 10, "distance_Å": {"r²SCAN": 1.616, "LDA": 1.596, "PBE0": 1.624, "ωB97M-V": 1.635, "Hartree–Fock": 1.672, "MP2": 1.614, "CCSD(T)": 1.626, "ZBL": 1.879, "Kr–C": 1.721, "Molière": 1.76}, "formulas'_errors_in_%_of_r²SCAN's_distance": {"ZBL": 16.3, "Kr–C": 6.5, "Molière": 8.9}, "of_the_methods_but_Hartree–Fock": {"spread_in_%_of_r²SCAN's_distance": 2.4, "against_ZBL": "all stop the atoms closer together"}}, {"energy_eV": 30, "distance_Å": {"r²SCAN": 1.397, "LDA": 1.387, "PBE0": 1.399, "ωB97M-V": 1.405, "Hartree–Fock": 1.419, "MP2": 1.396, "CCSD(T)": 1.401, "ZBL": 1.525, "Kr–C": 1.44, "Molière": 1.494}, "formulas'_errors_in_%_of_r²SCAN's_distance": {"ZBL": 9.2, "Kr–C": 3.1, "Molière": 7.0}, "of_the_methods_but_Hartree–Fock": {"spread_in_%_of_r²SCAN's_distance": 1.3, "against_ZBL": "all stop the atoms closer together"}}, {"energy_eV": 100, "distance_Å": {"r²SCAN": 1.136, "LDA": 1.132, "PBE0": 1.137, "ωB97M-V": 1.139, "Hartree–Fock": 1.143, "MP2": 1.137, "CCSD(T)": 1.138, "ZBL": 1.187, "Kr–C": 1.145, "Molière": 1.212}, "formulas'_errors_in_%_of_r²SCAN's_distance": {"ZBL": 4.5, "Kr–C": 0.8, "Molière": 6.6}, "of_the_methods_but_Hartree–Fock": {"spread_in_%_of_r²SCAN's_distance": 0.6, "against_ZBL": "all stop the atoms closer together"}}, {"energy_eV": 300, "distance_Å": {"r²SCAN": 0.908, "LDA": 0.906, "PBE0": 0.908, "ωB97M-V": 0.909, "Hartree–Fock": 0.911, "MP2": 0.909, "CCSD(T)": 0.909, "ZBL": 0.919, "Kr–C": 0.895, "Molière": 0.964}, "formulas'_errors_in_%_of_r²SCAN's_distance": {"ZBL": 1.2, "Kr–C": -1.5, "Molière": 6.1}, "of_the_methods_but_Hartree–Fock": {"spread_in_%_of_r²SCAN's_distance": 0.4, "against_ZBL": "all stop the atoms closer together"}}, {"energy_eV": 1000, "distance_Å": {"r²SCAN": 0.665, "LDA": 0.664, "PBE0": 0.665, "ωB97M-V": 0.665, "Hartree–Fock": 0.666, "MP2": 0.665, "CCSD(T)": 0.665, "ZBL": 0.666, "Kr–C": 0.651, "Molière": 0.709}, "formulas'_errors_in_%_of_r²SCAN's_distance": {"ZBL": 0.1, "Kr–C": -2.1, "Molière": 6.7}, "of_the_methods_but_Hartree–Fock": {"spread_in_%_of_r²SCAN's_distance": 0.3, "against_ZBL": "all stop the atoms closer together"}}, {"energy_eV": 3000, "distance_Å": {"r²SCAN": 0.4715, "LDA": 0.4709, "PBE0": 0.4714, "ωB97M-V": 0.4716, "Hartree–Fock": 0.4718, "MP2": 0.4715, "CCSD(T)": 0.4715, "ZBL": 0.473, "Kr–C": 0.4645, "Molière": 0.4989}, "formulas'_errors_in_%_of_r²SCAN's_distance": {"ZBL": 0.3, "Kr–C": -1.5, "Molière": 5.8}, "of_the_methods_but_Hartree–Fock": {"spread_in_%_of_r²SCAN's_distance": 0.1, "against_ZBL": "all stop the atoms closer together"}}]}, "momentum_transfer_cross_section": {"about": "The classical scattering integral of 1 − cos θ over the impact area, at that energy in the centre-of-mass frame, by our own quadrature. A calculated curve counts only where it's positive, so the pair's attraction is left out. The nuclear stopping is the energy that the moving atom loses to one at rest, integrated over the impact area, and so is that area times half its loss in a head-on collision. It's for the elements' mean masses, and leaves out electronic stopping.", "values": [{"energy_eV": 100, "area_Å²": {"r²SCAN": 4.64, "LDA": 4.6, "PBE0": 4.64, "ωB97M-V": 4.66, "Hartree–Fock": 4.69, "MP2": 4.63, "CCSD(T)": 4.65, "ZBL": 5.14, "Kr–C": 4.74, "Molière": 5.23}, "formulas'_errors_in_%_of_r²SCAN's_area": {"ZBL": 10.9, "Kr–C": 2.2, "Molière": 12.9}, "nuclear_stopping": {"Rb on Pd": {"energy_in_the_laboratory_eV": 180, "eV_Å²": {"r²SCAN": 413.0, "ZBL": 458.0}}, "Pd on Rb": {"energy_in_the_laboratory_eV": 225, "eV_Å²": {"r²SCAN": 514.0, "ZBL": 570.0}}}}, {"energy_eV": 300, "area_Å²": {"r²SCAN": 3.03, "LDA": 3.01, "PBE0": 3.02, "ωB97M-V": 3.03, "Hartree–Fock": 3.04, "MP2": 3.03, "CCSD(T)": 3.03, "ZBL": 3.15, "Kr–C": 2.98, "Molière": 3.41}, "formulas'_errors_in_%_of_r²SCAN's_area": {"ZBL": 4.3, "Kr–C": -1.5, "Molière": 12.9}, "nuclear_stopping": {"Rb on Pd": {"energy_in_the_laboratory_eV": 541, "eV_Å²": {"r²SCAN": 808.0, "ZBL": 843.0}}, "Pd on Rb": {"energy_in_the_laboratory_eV": 674, "eV_Å²": {"r²SCAN": 1010.0, "ZBL": 1050.0}}}}, {"energy_eV": 1000, "area_Å²": {"r²SCAN": 1.72, "LDA": 1.71, "PBE0": 1.72, "ωB97M-V": 1.72, "Hartree–Fock": 1.73, "MP2": 1.72, "CCSD(T)": 1.73, "ZBL": 1.72, "Kr–C": 1.64, "Molière": 1.94}, "formulas'_errors_in_%_of_r²SCAN's_area": {"ZBL": -0.3, "Kr–C": -4.8, "Molière": 12.6}, "nuclear_stopping": {"Rb on Pd": {"energy_in_the_laboratory_eV": 1803, "eV_Å²": {"r²SCAN": 1530.0, "ZBL": 1530.0}}, "Pd on Rb": {"energy_in_the_laboratory_eV": 2245, "eV_Å²": {"r²SCAN": 1910.0, "ZBL": 1900.0}}}}, {"energy_eV": 3000, "area_Å²": {"r²SCAN": 0.898, "LDA": 0.895, "PBE0": 0.897, "ωB97M-V": 0.898, "Hartree–Fock": 0.899, "MP2": 0.898, "CCSD(T)": 0.898, "ZBL": 0.903, "Kr–C": 0.868, "Molière": 1.02}, "formulas'_errors_in_%_of_r²SCAN's_area": {"ZBL": 0.6, "Kr–C": -3.3, "Molière": 13.9}, "nuclear_stopping": {"Rb on Pd": {"energy_in_the_laboratory_eV": 5409, "eV_Å²": {"r²SCAN": 2400.0, "ZBL": 2410.0}}, "Pd on Rb": {"energy_in_the_laboratory_eV": 6735, "eV_Å²": {"r²SCAN": 2990.0, "ZBL": 3000.0}}}}]}, "electronic_states": {"about": "In r²SCAN. The screening is the energy as a share of the bare nuclei's repulsion. The spin is the excess of electrons with one spin over those with the other, or 2S. Where S² is well over S(S + 1), the determinant mixes several spin states, and its spin needn't be the true ground state's. Other methods' spins are given where their lowest configuration's differs. A dipole is positive if the second atom's end is. The next configuration's energy is over the lowest's, and is given only where one that was run lies within 1 eV. It has to differ in its numbers of σ, π, δ or φ electrons, or of doubly filled orbitals.", "values": [{"distance_Å": 0.3, "screening": 0.125, "electrons": "31 σ, 36 π, 12 δ, 4 φ", "spin": 1, "S²": 0.75, "highest_filled_level_eV": -2.3, "dipole_D": 4.3, "next_configuration_eV": 0.42, "starts_tried": 9}, {"distance_Å": 0.35, "screening": 0.099, "electrons": "31 σ, 36 π, 12 δ, 4 φ", "spin": 1, "S²": 0.75, "highest_filled_level_eV": -2.28, "dipole_D": 4.78, "next_configuration_eV": 0.86, "starts_tried": 20}, {"distance_Å": 0.4, "screening": 0.0804, "electrons": "33 σ, 36 π, 12 δ, 2 φ", "spin": 1, "S²": 1.76, "highest_filled_level_eV": -2.46, "dipole_D": -0.12, "spin_in_other_methods": {"LDA": 3, "PBE0": 3, "ωB97M-V": 3, "Hartree–Fock": 3}, "next_configuration_eV": 0.55, "starts_tried": 26}, {"distance_Å": 0.45, "screening": 0.0637, "electrons": "34 σ, 36 π, 12 δ, 1 φ", "spin": 3, "S²": 3.75, "highest_filled_level_eV": -2.21, "dipole_D": 0.55, "spin_in_other_methods": {"MP2": 1}, "starts_tried": 23}, {"distance_Å": 0.5, "screening": 0.0508, "electrons": "35 σ, 36 π, 12 δ", "spin": 1, "S²": 0.77, "highest_filled_level_eV": -2.99, "dipole_D": 3.12, "spin_in_other_methods": {"Hartree–Fock": 3}, "next_configuration_eV": 0.12, "starts_tried": 20}, {"distance_Å": 0.6, "screening": 0.0342, "electrons": "35 σ, 36 π, 12 δ", "spin": 1, "S²": 0.75, "highest_filled_level_eV": -2.74, "dipole_D": -1.04, "starts_tried": 15}, {"distance_Å": 0.7, "screening": 0.024, "electrons": "35 σ, 36 π, 12 δ", "spin": 1, "S²": 0.75, "highest_filled_level_eV": -2.21, "dipole_D": -2.96, "next_configuration_eV": 0.87, "starts_tried": 8}, {"distance_Å": 0.8, "screening": 0.0168, "electrons": "35 σ, 36 π, 12 δ", "spin": 1, "S²": 0.76, "highest_filled_level_eV": -2.35, "dipole_D": -2.07, "starts_tried": 8}, {"distance_Å": 0.9, "screening": 0.0115, "electrons": "35 σ, 36 π, 12 δ", "spin": 1, "S²": 0.76, "highest_filled_level_eV": -2.62, "dipole_D": -1.84, "starts_tried": 6}, {"distance_Å": 1.0, "screening": 0.00779, "electrons": "35 σ, 36 π, 12 δ", "spin": 1, "S²": 0.75, "highest_filled_level_eV": -2.82, "dipole_D": -2.13, "starts_tried": 6}, {"distance_Å": 1.1, "screening": 0.00532, "electrons": "35 σ, 36 π, 12 δ", "spin": 1, "S²": 0.75, "highest_filled_level_eV": -2.97, "dipole_D": -2.44, "starts_tried": 6}, {"distance_Å": 1.2, "screening": 0.00365, "electrons": "35 σ, 36 π, 12 δ", "spin": 1, "S²": 0.75, "highest_filled_level_eV": -3.03, "dipole_D": -2.84, "starts_tried": 6}, {"distance_Å": 1.3, "screening": 0.0025, "electrons": "35 σ, 36 π, 12 δ", "spin": 1, "S²": 0.75, "highest_filled_level_eV": -3.04, "dipole_D": -3.32, "starts_tried": 6}, {"distance_Å": 1.4, "screening": 0.00169, "electrons": "35 σ, 36 π, 12 δ", "spin": 1, "S²": 0.75, "highest_filled_level_eV": -3.02, "dipole_D": -3.84, "starts_tried": 6}, {"distance_Å": 1.5, "screening": 0.00112, "electrons": "35 σ, 36 π, 12 δ", "spin": 1, "S²": 0.75, "highest_filled_level_eV": -2.99, "dipole_D": -4.35, "starts_tried": 6}, {"distance_Å": 1.6, "screening": 0.000712, "electrons": "35 σ, 36 π, 12 δ", "spin": 1, "S²": 0.75, "highest_filled_level_eV": -2.98, "dipole_D": -4.8, "starts_tried": 6}, {"distance_Å": 1.8, "screening": 0.000234, "electrons": "35 σ, 36 π, 12 δ", "spin": 1, "S²": 0.75, "highest_filled_level_eV": -2.99, "dipole_D": -5.47, "starts_tried": 6}, {"distance_Å": 2.0, "screening": 1.23e-05, "electrons": "35 σ, 36 π, 12 δ", "spin": 1, "S²": 0.75, "highest_filled_level_eV": -3.05, "dipole_D": -5.88, "starts_tried": 9}, {"distance_Å": 2.2, "screening": -8.8e-05, "electrons": "35 σ, 36 π, 12 δ", "spin": 1, "S²": 0.75, "highest_filled_level_eV": -3.1, "dipole_D": -6.14, "starts_tried": 13}, {"distance_Å": 2.4, "screening": -0.000135, "electrons": "35 σ, 36 π, 12 δ", "spin": 1, "S²": 0.76, "highest_filled_level_eV": -3.11, "dipole_D": -6.32, "starts_tried": 13}]}, "convergence_with_the_basis": [{"distance_Å": 0.45, "r²SCAN_eV": {"double_zeta": 3495.9, "triple_zeta": 3469.4, "quadruple_zeta": 3465.1}, "triple_over_quadruple_in_%": 0.1}, {"distance_Å": 0.9, "r²SCAN_eV": {"double_zeta": 314.7, "triple_zeta": 312.7, "quadruple_zeta": 311.7}, "triple_over_quadruple_in_%": 0.3}, {"distance_Å": 1.4, "r²SCAN_eV": {"double_zeta": 30.12, "triple_zeta": 29.57, "quadruple_zeta": 29.43}, "triple_over_quadruple_in_%": 0.5}, {"distance_Å": 1.8, "r²SCAN_eV": {"double_zeta": 3.275, "triple_zeta": 3.185, "quadruple_zeta": 3.137}, "triple_over_quadruple_in_%": 1.6}], "against_VASP": {"about": "How close VASP's PAW files can come. These are other runs than those above: r²SCAN without spin and with Fermi smearing of 0.3 eV, for the pair and its atoms, so that both codes treat spin and occupations alike. The values are free energies. VASP had its PBE-made files, a cubic box of 11 Å and the stated cutoff. Its error is against PySCF with all electrons, and includes those of its frozen cores, its overlapping spheres, its cutoff and its box, and that of PySCF's basis. The box's reached 3.5% in tests with Cs, at 3 eV. VASP's error is given as a percentage only where the all-electron repulsion is over 3 eV. A null is a run that didn't converge or finish, as VASP's may not where its spheres overlap far.", "values": [{"distance_Å": 1.0, "all_electrons_eV": 191.3, "VASP_eV": {"Rb_pv and Pd at 400 eV": 121.7, "Rb_sv and Pd_pv at 400 eV": 204.3, "Rb_sv_GW and Pd_sv_GW at 900 eV": 198.6}, "error_in_%": {"Rb_pv and Pd at 400 eV": -36.4, "Rb_sv and Pd_pv at 400 eV": 6.8, "Rb_sv_GW and Pd_sv_GW at 900 eV": 3.8}}, {"distance_Å": 1.1, "all_electrons_eV": 118.8, "VASP_eV": {"Rb_pv and Pd at 400 eV": 81.94, "Rb_sv and Pd_pv at 400 eV": 137.9, "Rb_sv_GW and Pd_sv_GW at 900 eV": 132.4}, "error_in_%": {"Rb_pv and Pd at 400 eV": -31.0, "Rb_sv and Pd_pv at 400 eV": 16.0, "Rb_sv_GW and Pd_sv_GW at 900 eV": 11.4}}, {"distance_Å": 1.2, "all_electrons_eV": 74.89, "VASP_eV": {"Rb_pv and Pd at 400 eV": 55.21, "Rb_sv and Pd_pv at 400 eV": 93.5, "Rb_sv_GW and Pd_sv_GW at 900 eV": 84.51}, "error_in_%": {"Rb_pv and Pd at 400 eV": -26.3, "Rb_sv and Pd_pv at 400 eV": 24.8, "Rb_sv_GW and Pd_sv_GW at 900 eV": 12.8}}, {"distance_Å": 1.3, "all_electrons_eV": 47.5, "VASP_eV": {"Rb_pv and Pd at 400 eV": 37.39, "Rb_sv and Pd_pv at 400 eV": 61.78, "Rb_sv_GW and Pd_sv_GW at 900 eV": 52.18}, "error_in_%": {"Rb_pv and Pd at 400 eV": -21.3, "Rb_sv and Pd_pv at 400 eV": 30.1, "Rb_sv_GW and Pd_sv_GW at 900 eV": 9.9}}, {"distance_Å": 1.4, "all_electrons_eV": 29.99, "VASP_eV": {"Rb_pv and Pd at 400 eV": 25.35, "Rb_sv and Pd_pv at 400 eV": 39.3, "Rb_sv_GW and Pd_sv_GW at 900 eV": 31.53}, "error_in_%": {"Rb_pv and Pd at 400 eV": -15.5, "Rb_sv and Pd_pv at 400 eV": 31.0, "Rb_sv_GW and Pd_sv_GW at 900 eV": 5.1}}, {"distance_Å": 1.5, "all_electrons_eV": 18.66, "VASP_eV": {"Rb_pv and Pd at 400 eV": 17.04, "Rb_sv and Pd_pv at 400 eV": 24.12, "Rb_sv_GW and Pd_sv_GW at 900 eV": 18.81}, "error_in_%": {"Rb_pv and Pd at 400 eV": -8.7, "Rb_sv and Pd_pv at 400 eV": 29.3, "Rb_sv_GW and Pd_sv_GW at 900 eV": 0.8}}, {"distance_Å": 1.6, "all_electrons_eV": 11.31, "VASP_eV": {"Rb_pv and Pd at 400 eV": 11.23, "Rb_sv and Pd_pv at 400 eV": 14.32, "Rb_sv_GW and Pd_sv_GW at 900 eV": 11.11}, "error_in_%": {"Rb_pv and Pd at 400 eV": -0.8, "Rb_sv and Pd_pv at 400 eV": 26.6, "Rb_sv_GW and Pd_sv_GW at 900 eV": -1.8}}, {"distance_Å": 1.8, "all_electrons_eV": 3.558, "VASP_eV": {"Rb_pv and Pd at 400 eV": 4.386, "Rb_sv and Pd_pv at 400 eV": 4.452, "Rb_sv_GW and Pd_sv_GW at 900 eV": 3.501}, "error_in_%": {"Rb_pv and Pd at 400 eV": 23.3, "Rb_sv and Pd_pv at 400 eV": 25.1, "Rb_sv_GW and Pd_sv_GW at 900 eV": -1.6}}, {"distance_Å": 2.0, "all_electrons_eV": 0.468, "VASP_eV": {"Rb_pv and Pd at 400 eV": 1.178, "Rb_sv and Pd_pv at 400 eV": 0.801, "Rb_sv_GW and Pd_sv_GW at 900 eV": 0.499}}, {"distance_Å": 2.2, "all_electrons_eV": -0.715, "VASP_eV": {"Rb_pv and Pd at 400 eV": -0.261, "Rb_sv and Pd_pv at 400 eV": -0.557, "Rb_sv_GW and Pd_sv_GW at 900 eV": -0.67}}]}, "run_times": ["a free atom's levels in PySCF, in r²SCAN and then Hartree–Fock, to choose its frozen core, 2 runs (1 atoms): 4 to 5 s each on 16 vCPUs (AMD EPYC).", "all-electron runs of a free atom in PySCF: a search of its configurations in r²SCAN, and then LDA, PBE0, ωB97M-V, Hartree–Fock, MP2 and CCSD(T), 2 runs (1 atoms): 30 to 75 s each on 16 vCPUs (AMD EPYC).", "all-electron runs of the pair at each distance in PySCF: a search of its configurations in r²SCAN, and then LDA, PBE0, ωB97M-V, Hartree–Fock, MP2 and CCSD(T) (2 atoms): 4,377 s on 32 vCPUs (AMD EPYC).", "a search of the pair's configurations, in all-electron Hartree–Fock in PySCF (2 atoms): 1,062 s on 16 vCPUs (AMD EPYC).", "all-electron runs of a free atom in PySCF, from each high-spin filling of its s and d orbitals: r²SCAN, LDA, PBE0, ωB97M-V, Hartree–Fock, MP2 and CCSD(T) (1 atoms): 77 s on 16 vCPUs (AMD EPYC).", "all-electron r²SCAN single points without spin in PySCF, of the pair and its atoms (2 atoms): 121 s on 16 vCPUs (AMD EPYC)."]}